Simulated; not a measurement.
{"formula": "CsInAl2I8", "space_group": "R-3", "property": "phonon spectrum", "method": {"name": "harmonic phonons by finite displacements in r²SCAN+rVV10", "program": "Our DFT code for the forces and phonopy 4.13 for the interpolation, with our own scripts for the force constants and sums", "known_error": "In our tests of r²SCAN, 11 of 136 crystals with a measured structure had an imaginary mode, and in 7 crystals whose lowest mode was at 20i to 73i cm⁻¹, VASP's lay within 9 cm⁻¹ of it."}, "notes": ["The LO–TO splitting is from Born charges and ε∞ found by perturbation theory in our DFT code with r²SCAN.", "The optical frequencies at Γ are without the shift of the longitudinal modes.", "The zone's boundary is listed only where a wave doubles the cell.", "A negative frequency is an imaginary one.", "Wavevectors q are in the reciprocal axes of the conventional cell.", "The values leave out spin–orbit coupling.", "The remaining notes are on the crystal's structure and ground state.", "The gap of a halide in r²SCAN+rVV10 is typically 25 to 35% too narrow, by our tests."], "caution": "Some of these results are doubtful; see the notes after them.", "values": {"has_imaginary_modes": null, "highest_frequency_cm-1": 361, "optical_frequencies_at_gamma_cm-1": [17, 17, 26, 31, 31, 31, 31, 42, 42, 44, 45, 45, 51, 51, 61, 61, 63, 63, 69, 78, 82, 86, 86, 86, 86, 146, 147, 323, 323, 327, 327, 343, 350], "highest_longitudinal_frequency_at_gamma_cm-1": 361, "frequencies_at_zone_boundary_cm-1": {"q = (0, 1/2, 1)": [-7, 20, 21, 22, 22, 30, 32, 34, 35, 36, 37, 42, 42, 43, 50, 51, 53, 60, 62, 64, 65, 69, 77, 79, 82, 84, 85, 87, 146, 146, 326, 331, 332, 335, 346, 347], "q = (1/2, 0, 1/2)": [-4, 20, 21, 23, 26, 28, 30, 34, 34, 35, 38, 40, 42, 47, 48, 51, 52, 60, 62, 65, 66, 67, 77, 78, 81, 85, 85, 88, 146, 146, 328, 330, 333, 339, 342, 347], "q = (0, 0, 3/2)": [17, 17, 17, 17, 23, 27, 27, 27, 30, 30, 36, 38, 38, 48, 49, 49, 58, 60, 60, 63, 63, 74, 82, 84, 86, 86, 86, 86, 147, 147, 322, 322, 328, 328, 351, 360]}, "dispersion_cm-1": {"(ζ, 0, 0)": {"ζ = 0": [0, 0, 0, 17, 20, 26, 31, 31, 31, 32, 42, 42, 44, 45, 50, 51, 51, 61, 63, 63, 65, 69, 78, 83, 86, 86, 86, 90, 146, 147, 323, 327, 327, 343, 343, 350], "ζ = 3/4*": [12, 15, 16, 21, 24, 28, 30, 31, 32, 35, 38, 40, 41, 44, 49, 50, 57, 59, 63, 65, 65, 67, 77, 81, 84, 84, 87, 89, 146, 146, 326, 329, 331, 331, 348, 351], "ζ = 3/2": [-7, 20, 21, 22, 22, 30, 32, 34, 35, 36, 37, 42, 42, 43, 50, 51, 53, 60, 62, 64, 65, 69, 77, 79, 82, 84, 85, 87, 146, 146, 326, 331, 332, 335, 346, 347]}, "(ζ, ζ, 0)": {"ζ = 0": [0, 0, 0, 17, 20, 26, 31, 31, 31, 32, 42, 42, 44, 45, 50, 51, 51, 61, 63, 63, 65, 69, 78, 83, 86, 86, 86, 90, 146, 147, 323, 327, 327, 343, 343, 350], "ζ = 1/3*": [15, 18, 22, 26, 28, 29, 30, 33, 33, 35, 38, 39, 43, 44, 46, 51, 58, 59, 60, 61, 66, 68, 78, 78, 82, 83, 86, 86, 146, 146, 328, 333, 334, 336, 343, 345], "ζ = 1/2": [-7, 20, 21, 22, 22, 30, 32, 34, 35, 36, 37, 42, 42, 43, 50, 51, 53, 60, 62, 64, 65, 69, 77, 79, 82, 84, 85, 87, 146, 146, 326, 331, 332, 335, 346, 347]}, "(0, 0, ζ)": {"ζ = 0": [0, 0, 0, 17, 17, 28, 31, 31, 31, 31, 42, 42, 44, 45, 45, 51, 53, 61, 61, 63, 63, 78, 78, 85, 86, 86, 86, 86, 147, 147, 323, 323, 327, 327, 350, 361], "ζ = 3/4*": [9, 9, 14, 19, 19, 26, 26, 27, 34, 34, 38, 38, 41, 48, 48, 48, 56, 61, 61, 63, 63, 76, 80, 85, 86, 86, 86, 86, 147, 147, 323, 323, 328, 328, 350, 361], "ζ = 3/2": [17, 17, 17, 17, 23, 27, 27, 27, 30, 30, 36, 38, 38, 48, 49, 49, 58, 60, 60, 63, 63, 74, 82, 84, 86, 86, 86, 86, 147, 147, 322, 322, 328, 328, 351, 360]}}, "density_of_states": {"bin_width_cm-1": 20, "percent_of_modes": [7, 24, 18, 16, 12, 0, 0, 6, 0, 0, 0, 0, 0, 0, 0, 0, 11, 6, 0], "percent_imaginary": 0.1}, "mean_frequency_cm-1": null, "zero_point_energy_meV_per_atom": null, "vibrational_entropy_J_per_K_mol_atoms": null, "isochoric_heat_capacity_J_per_K_mol_atoms": null}, "structure": {"cell": {"a": 7.531, "c": 31.804}, "sites": [["Cs", "3a", 0, 0, 0], ["In", "3b", 0, 0, 0.5], ["Al", "6c", 0, 0, 0.2559], ["I", "6c", 0, 0, 0.3356], ["I", "18f", -0.0058, 0.371, 0.4376]], "relaxed_in": "r²SCAN+rVV10", "starting_structure": "a calculated one from the Alexandria database"}, "ground_state": {"method": "r²SCAN+rVV10", "program": "our DFT code", "energy_above_hull_meV_per_atom": 12, "magnetic_order": "none"}, "notes_on_the_results": {"notes": ["The force constants are from frozen waves at 4 distinct wavevectors, on a superlattice that is at least 15 Å across. One more wave was calculated, where the interpolation was imaginary.", "It isn't settled whether any mode is imaginary. The lowest calculated mode is 7i cm⁻¹ at q = (0, 1/2, 1). That mode's stiffness is within the calculation's noise of zero. It has 69% of its kinetic energy on I, 18% on In and 11% on Cs, and moves the atoms mostly perpendicular to c.", "The sums over the modes don't count as values, since they need every mode to be real, which is in doubt. With every imaginary mode taken as a real one of the same size, the sums over the zone give a mean frequency of 103 cm⁻¹, a zero-point energy of 19.1 meV per atom, and at 298 K an entropy of 54.4 and a heat capacity of 24.0 J/(K·mol of atoms). The lowest gap in the spectrum runs from 90 to 145 cm⁻¹.", "The dispersion's lines are in the reciprocal axes of the conventional cell, and run from Γ up to the wave that doubles the primitive cell. A point with * is interpolated, which is least sure for the lowest branches, and can make a real mode imaginary. At ζ = 0 the longitudinal modes have their shift for that direction. Here the interpolation may well make the lowest modes too soft."]}, "run_times": {"this_property": ["Our DFT code, r²SCAN+rVV10 single point, 2 runs (12 atoms, 32 k-points): 29 to 51 s each on 4 vCPUs (Intel Xeon).", "Our DFT code, r²SCAN+rVV10 single point, 77 runs: from 12 s (12 atoms, 32 k-points) to 91 s (24 atoms, 16 k-points) on 16 vCPUs (Intel Xeon), summing to 46 min.", "Our DFT code, r²SCAN DFPT permittivity and Born charges with their ground state (12 atoms, 25 k-points, further k-points of its own for the field's response): 29 s on 16 vCPUs (Intel Xeon).", "phonopy, phonon spectrum and thermal properties from given force constants (12 atoms): 11 s on 4 vCPUs (Intel Xeon).", "phonopy, phonon density of states from given force constants (12 atoms): 4 s on 4 vCPUs (Intel Xeon).", "phonopy, phonon dispersion from given force constants (12 atoms): 2 s on 4 vCPUs (Intel Xeon).", "Together these used 13 vCPU-hours."]}}